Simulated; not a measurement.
{"series": "Ions by the loss of Cl from HfCl(NH2)ₙ, in the gas", "what_changes": "the number of NH2 ligands, n", "about": "These values are gathered from the members' own records, and the series may have further members that aren't given here. A pair of members is compared in the methods that have both. The methods disagree on it if two put it in opposite orders, each by more than any stated margin, and it's otherwise too close to tell if one is within that margin. Signs are counted likewise. A percentage is null where the mean size is within the margin. Agreement between methods doesn't show that they're right.", "quantities": [{"quantity": "the threshold at 0 K of dissociative attachment, with the electron on what is lost, in eV", "methods_and_checks": ["A threshold is the least energy that an electron has to bring for the parts at rest, with no barrier or resonance calculated, and a negative one means that the step gives out energy. Single points in PySCF, in a triple-zeta basis with diffuse functions (quadruple zeta for CCSD(T)), on ωB97X-D3(BJ) structures, with a shared spin–orbit shift and, unless the value is vertical, zero-point energy. A member may never have been made. Each ion has the lowest form that any start reached. Other isomers weren't searched for, and may lie lower. Thresholds of attachment aren't checked against measurements."], "members": [{"member": "e⁻ + HfCl → Hf + Cl⁻", "note": "In the reference determinant of B2GP-PLYP-D3(BJ), HfCl is a mixture of spins (⟨S²⟩ is 0.90, against 0.75 for a pure doublet), which makes B2GP-PLYP-D3(BJ) less sure. One determinant may give only part of the spin–orbit lowering of the free Hf, so thresholds that produce it may be too high.", "ωB97M-V": 1.49, "PBE0-D3(BJ)": 1.52, "r²SCAN-D4": 1.54, "B2GP-PLYP-D3(BJ)": 1.57, "CCSD(T)": 1.59}, {"member": "e⁻ + HfCl(NH2) → Hf(NH2) + Cl⁻", "ωB97M-V": 1.63, "PBE0-D3(BJ)": 1.68, "r²SCAN-D4": 1.74, "B2GP-PLYP-D3(BJ)": 1.75, "CCSD(T)": 1.71}, {"member": "e⁻ + HfCl(NH2)2 → Hf(NH2)2 + Cl⁻", "ωB97M-V": 1.57, "PBE0-D3(BJ)": 1.81, "r²SCAN-D4": 2.14, "B2GP-PLYP-D3(BJ)": 1.7, "CCSD(T)": 1.54}, {"member": "e⁻ + HfCl(NH2)3 → Hf(NH2)3 + Cl⁻", "ωB97M-V": 1.97, "PBE0-D3(BJ)": 1.91, "r²SCAN-D4": 1.9, "B2GP-PLYP-D3(BJ)": 2.03, "CCSD(T)": 1.95}], "agreement": {"margin": 0.05, "all methods": {"on_each_member's_sign": {"agree": 4, "disagree": 0}, "on_each_pair's_order": {"agree": 3, "disagree": 2, "too_close_to_tell": 1}}, "PBE0-D3(BJ) against ωB97M-V": {"on_each_member's_sign": {"agree": 4, "disagree": 0}, "on_each_pair's_order": {"agree": 5, "disagree": 1}, "mean_difference": 0.065, "mean_absolute_difference_as_percent_of_the_mean_size": 5.7, "mean_absolute_difference_in_changes_between_members_as_percent_of_their_mean_size": 61.3}, "r²SCAN-D4 against ωB97M-V": {"on_each_member's_sign": {"agree": 4, "disagree": 0}, "on_each_pair's_order": {"agree": 4, "disagree": 2}, "mean_difference": 0.165, "mean_absolute_difference_as_percent_of_the_mean_size": 12.0, "mean_absolute_difference_in_changes_between_members_as_percent_of_their_mean_size": 132.0}, "B2GP-PLYP-D3(BJ) against ωB97M-V": {"on_each_member's_sign": {"agree": 4, "disagree": 0}, "on_each_pair's_order": {"agree": 5, "disagree": 0, "too_close_to_tell": 1}, "mean_difference": 0.0975, "mean_absolute_difference_as_percent_of_the_mean_size": 5.9, "mean_absolute_difference_in_changes_between_members_as_percent_of_their_mean_size": 16.7}, "CCSD(T) against ωB97M-V": {"on_each_member's_sign": {"agree": 4, "disagree": 0}, "on_each_pair's_order": {"agree": 5, "disagree": 0, "too_close_to_tell": 1}, "mean_difference": 0.0325, "mean_absolute_difference_as_percent_of_the_mean_size": 3.5, "mean_absolute_difference_in_changes_between_members_as_percent_of_their_mean_size": 32.7}}}, {"quantity": "the threshold at 0 K of dissociative ionisation, in eV", "methods_and_checks": ["A threshold is the least energy that an electron has to bring for the parts at rest, with no barrier or resonance calculated, and a negative one means that the step gives out energy. Single points in PySCF, in a triple-zeta basis with diffuse functions (quadruple zeta for CCSD(T)), on ωB97X-D3(BJ) structures, with a shared spin–orbit shift and, unless the value is vertical, zero-point energy. A member may never have been made. Each ion has the lowest form that any start reached. Other isomers weren't searched for, and may lie lower. The check that follows covers only the members that are marked as within it. On 16 measured thresholds of dissociative ionisation (of halomethanes, three hydrides and three carbonyls), ωB97M-V is off by a mean of 0.25 eV (2.1%), which passes the limit of 3% that was set beforehand, as do its trends."], "members": [{"member": "e⁻ + HfCl → Hf⁺ + Cl + 2 e⁻", "note": "The spin–orbit shift, which is only rough for a transition metal's ions, is 0.19 eV for this value. In the reference determinant of B2GP-PLYP-D3(BJ), HfCl is a mixture of spins (⟨S²⟩ is 0.90, against 0.75 for a pure doublet), which makes B2GP-PLYP-D3(BJ) less sure. Its own record has more doubts.", "ωB97M-V": 11.53, "PBE0-D3(BJ)": 11.62, "r²SCAN-D4": 11.66, "B2GP-PLYP-D3(BJ)": 11.58, "CCSD(T)": 11.55}, {"member": "e⁻ + HfCl(NH2) → Hf(NH2)⁺ + Cl + 2 e⁻", "note": "In ωB97M-V, Hf(NH2)⁺ is a mixture of spins (⟨S²⟩ is 0.18, against 0.00 for a pure singlet), and no energy is corrected for that.", "ωB97M-V": 11.46, "PBE0-D3(BJ)": 11.45, "r²SCAN-D4": 11.52, "B2GP-PLYP-D3(BJ)": 11.52, "CCSD(T)": 11.55}, {"member": "e⁻ + HfCl(NH2)2 → Hf(NH2)2⁺ + Cl + 2 e⁻", "ωB97M-V": 11.51, "PBE0-D3(BJ)": 11.43, "r²SCAN-D4": 11.6, "B2GP-PLYP-D3(BJ)": 11.47, "CCSD(T)": 11.54}, {"member": "e⁻ + HfCl(NH2)3 → Hf(NH2)3⁺ + Cl + 2 e⁻", "ωB97M-V": 11.32, "PBE0-D3(BJ)": 11.22, "r²SCAN-D4": 11.3, "B2GP-PLYP-D3(BJ)": 11.32, "CCSD(T)": 11.33}], "agreement": {"margin": 0.05, "all methods": {"on_each_member's_sign": {"agree": 4, "disagree": 0}, "on_each_pair's_order": {"agree": 3, "disagree": 0, "too_close_to_tell": 3}}, "PBE0-D3(BJ) against ωB97M-V": {"on_each_member's_sign": {"agree": 4, "disagree": 0}, "on_each_pair's_order": {"agree": 4, "disagree": 0, "too_close_to_tell": 2}, "mean_difference": -0.025, "mean_absolute_difference_as_percent_of_the_mean_size": 0.6, "mean_absolute_difference_in_changes_between_members_as_percent_of_their_mean_size": 94.1}, "r²SCAN-D4 against ωB97M-V": {"on_each_member's_sign": {"agree": 4, "disagree": 0}, "on_each_pair's_order": {"agree": 4, "disagree": 0, "too_close_to_tell": 2}, "mean_difference": 0.065, "mean_absolute_difference_as_percent_of_the_mean_size": 0.7, "mean_absolute_difference_in_changes_between_members_as_percent_of_their_mean_size": 70.6}, "B2GP-PLYP-D3(BJ) against ωB97M-V": {"on_each_member's_sign": {"agree": 4, "disagree": 0}, "on_each_pair's_order": {"agree": 4, "disagree": 0, "too_close_to_tell": 2}, "mean_difference": 0.0175, "mean_absolute_difference_as_percent_of_the_mean_size": 0.3, "mean_absolute_difference_in_changes_between_members_as_percent_of_their_mean_size": 51.5}, "CCSD(T) against ωB97M-V": {"on_each_member's_sign": {"agree": 4, "disagree": 0}, "on_each_pair's_order": {"agree": 3, "disagree": 0, "too_close_to_tell": 3}, "mean_difference": 0.0375, "mean_absolute_difference_as_percent_of_the_mean_size": 0.3, "mean_absolute_difference_in_changes_between_members_as_percent_of_their_mean_size": 36.8}}}, {"quantity": "the threshold at 0 K of dissociative attachment, with the electron on what remains, in eV", "methods_and_checks": ["A threshold is the least energy that an electron has to bring for the parts at rest, with no barrier or resonance calculated, and a negative one means that the step gives out energy. Single points in PySCF, in a triple-zeta basis with diffuse functions (quadruple zeta for CCSD(T)), on ωB97X-D3(BJ) structures, with a shared spin–orbit shift and, unless the value is vertical, zero-point energy. A member may never have been made. Each ion has the lowest form that any start reached. Other isomers weren't searched for, and may lie lower. Thresholds of attachment aren't checked against measurements."], "members": [{"member": "e⁻ + HfCl(NH2)2 → Hf(NH2)2⁻ + Cl", "ωB97M-V": 5.11, "PBE0-D3(BJ)": 5.12, "r²SCAN-D4": 5.29, "B2GP-PLYP-D3(BJ)": 5.13, "CCSD(T)": 4.95}, {"member": "e⁻ + HfCl(NH2)3 → Hf(NH2)3⁻ + Cl", "ωB97M-V": 5.35, "PBE0-D3(BJ)": 5.27, "r²SCAN-D4": 5.39, "B2GP-PLYP-D3(BJ)": 5.23, "CCSD(T)": 5.05}], "agreement": {"margin": 0.05, "all methods": {"on_each_member's_sign": {"agree": 2, "disagree": 0}, "on_each_pair's_order": {"agree": 1, "disagree": 0}}, "PBE0-D3(BJ) against ωB97M-V": {"on_each_member's_sign": {"agree": 2, "disagree": 0}, "on_each_pair's_order": {"agree": 1, "disagree": 0}, "mean_difference": -0.035, "mean_absolute_difference_as_percent_of_the_mean_size": 0.9, "mean_absolute_difference_in_changes_between_members_as_percent_of_their_mean_size": 37.5}, "r²SCAN-D4 against ωB97M-V": {"on_each_member's_sign": {"agree": 2, "disagree": 0}, "on_each_pair's_order": {"agree": 1, "disagree": 0}, "mean_difference": 0.11, "mean_absolute_difference_as_percent_of_the_mean_size": 2.1, "mean_absolute_difference_in_changes_between_members_as_percent_of_their_mean_size": 58.3}, "B2GP-PLYP-D3(BJ) against ωB97M-V": {"on_each_member's_sign": {"agree": 2, "disagree": 0}, "on_each_pair's_order": {"agree": 1, "disagree": 0}, "mean_difference": -0.05, "mean_absolute_difference_as_percent_of_the_mean_size": 1.3, "mean_absolute_difference_in_changes_between_members_as_percent_of_their_mean_size": 58.3}, "CCSD(T) against ωB97M-V": {"on_each_member's_sign": {"agree": 2, "disagree": 0}, "on_each_pair's_order": {"agree": 1, "disagree": 0}, "mean_difference": -0.23, "mean_absolute_difference_as_percent_of_the_mean_size": 4.4, "mean_absolute_difference_in_changes_between_members_as_percent_of_their_mean_size": 58.3}}}]}